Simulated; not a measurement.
{"formula": "Ba3Ga2ZrO8", "space_group": "P-3m1", "property": "electronic permittivity and Born charges", "method": {"name": "HSE06 perturbation theory, with the ions held, on the structure from r²SCAN", "program": "dft", "known_error": "In our tests of HSE06 on 19 crystals without moments, the electronic permittivity was typically 2% from the measured one, and at worst 35% too low."}, "notes": ["The indices and the reflectance, at normal incidence, hold well below the gap and above the vibrations, and the polarisability is by Clausius and Mossotti's relation. A single permittivity is a mean over directions, and the single index and the reflectance follow from the mean electronic permittivity. The principal indices are listed lowest first, and the birefringence is their spread.", "Tensors have x along a and y in the plane of a and b, and a Born tensor is that of the atom at its site's listed position, with a row for each direction of the field. An element's sites are numbered in the structure's order.", "The remaining notes are on the crystal's structure and ground state.", "The gap in r²SCAN is typically 20 to 30% too narrow, by our tests."], "caution": "Some of these results are doubtful; see the notes after them.", "values": {"electronic_permittivity": 3.68, "refractive_index": 1.92, "principal_refractive_indices": [1.895, 1.895, 1.961], "birefringence": 0.065, "reflectance_below_the_gap": 0.099, "electronic_polarisability_Å3_per_formula_unit": 24.7, "electronic_permittivity_tensor": [[3.59, 0, 0], [0, 3.59, 0], [0, 0, 3.84]], "born_charges_e": [{"site": "Ba1", "mean": 2.73, "tensor": [[2.52, 0, 0], [0, 2.52, 0], [0, 0, 3.16]]}, {"site": "Ba2", "mean": 2.71, "tensor": [[2.55, 0, 0], [0, 2.55, 0], [0, 0, 3.05]]}, {"site": "Ga", "mean": 3.01, "tensor": [[2.93, 0, 0], [0, 2.93, 0], [0, 0, 3.19]]}, {"site": "Zr", "mean": 5.34, "tensor": [[5.44, 0, 0], [0, 5.44, 0], [0, 0, 5.15]]}, {"site": "O1", "mean": -2.22, "tensor": [[-1.7, 0, 0], [0, -1.7, 0], [0, 0, -3.27]]}, {"site": "O2", "mean": -2.51, "tensor": [[-2.91, 0.56, -0.8], [0.56, -2.26, 0.46], [-0.6, 0.35, -2.37]]}]}, "structure": {"cell": {"a": 5.83, "c": 7.465}, "sites": [["Ba", "1a", 0, 0, 0], ["Ba", "2d", "1/3", "2/3", 0.3352], ["Ga", "2d", "1/3", "2/3", 0.7774], ["Zr", "1b", 0, 0, 0.5], ["O", "2d", "1/3", "2/3", 0.0143], ["O", "6i", 0.1661, 0.8339, 0.6682]], "relaxed_in": "r²SCAN", "starting_structure": "a calculated one from the Alexandria database"}, "ground_state": {"method": "r²SCAN", "program": "dft", "energy_above_hull_meV_per_atom": 44, "magnetic_order": "none"}, "notes_on_the_results": {"notes": ["The structure's stability wasn't tested in HSE06. In r²SCAN a vibration at Γ is imaginary, at 95i cm⁻¹."]}, "run_times": {"this_property": ["HSE06 single point (14 atoms, 18 k-points): 12 s on 16 vCPUs (Intel Xeon).", "HSE06 DFPT permittivity and Born charges with their ground state (14 atoms, 18 k-points, further k-points of its own for the field's response): 67 s on 16 vCPUs (Intel Xeon).", "Together these used 21 vCPU-minutes."]}}